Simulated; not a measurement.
{"formula": "BaSrMnS3", "space_group": "Pnma", "property": "refractive index and optical absorption", "method": {"name": "r²SCAN+rVV10 by independent particles, moved to HSE06's gap, without excitons, local fields, phonons or spin–orbit coupling", "program": "dft", "known_error": "We have no test on magnets, and in our tests on 54 other crystals with direct gaps over 1.2 eV, it missed the refractive index measured below the gap by 3% on average."}, "notes": ["In a magnet one shift for all transitions is crude, and those within an ion's own shell, which colour many such crystals, are missing. Its magnetic order, with its orbitals, has less symmetry than the given structure, and so adds to any difference between polarisations. Domains, or warmth, would average that part out.", "The onsets share the error of HSE06's gap. In our tests on eight chalcogenides of divalent manganese, HSE06 missed the measured gap by 0.3 eV on average, and was about 1 eV too narrow in the one oxide.", "The remaining notes are on the crystal's structure and ground state.", "Without a U, the gap in r²SCAN+rVV10 of a compound with moments on an open d shell can be several times too narrow.", "r²SCAN+rVV10 can choose the wrong magnetic order, or give one to a crystal that really has none."], "caution": "Some of these results are doubtful; see the notes after them.", "structure": {"cell": {"a": 8.711, "b": 4.268, "c": 16.309}, "sites": [["Ba", "4c", 0.0788, 0.25, 0.208], ["Sr", "4c", 0.2482, 0.25, 0.9559], ["Mn", "4c", 0.1234, 0.25, 0.6298], ["S", "4c", 0.1847, 0.25, 0.7741], ["S", "4c", 0.3671, 0.25, 0.5629], ["S", "4c", 0.4999, 0.25, 0.0978]], "relaxed_in": "r²SCAN+rVV10", "starting_structure": "a calculated one from the Open Quantum Materials Database"}, "values": {"refractive_index_at_long_wavelengths": 2.24, "electronic_permittivity": 5.0, "refractive_index_at_589_nm": 2.34, "refractive_index_at_589_nm_by_polarisation": {"along a": 2.32, "along b": 2.38, "along c": 2.33}, "birefringence_at_long_wavelengths": 0.051, "birefringence_at_589_nm": 0.067, "abbe_number": 15, "onset_of_direct_absorption_at_1_per_μm_eV": 3.36, "onset_above_band_gap_eV": 0.42, "onset_of_direct_absorption_at_10_per_μm_eV": 3.77, "direct_absorption_at_589_nm_per_μm": 0, "efficiency_of_an_ideal_solar_cell_0.5_μm_thick_by_direct_absorption_percent": 1.9}, "ground_state": {"method": "r²SCAN+rVV10", "program": "dft", "energy_above_hull_meV_per_atom": 29, "magnetic_order": "antiferromagnetic"}, "notes_on_the_results": {"notes": ["Every transition is moved up by 0.81 eV, which makes the least direct gap 2.94 eV, as in HSE06. That is also its band gap.", "The transition across r²SCAN+rVV10's least direct gap is forbidden or nearly so: its Kane energy 2|p|²/m is under 0.01 eV. The first transition at that point whose mean Kane energy is 1 eV or more lies 0.97 eV higher.", "Direct absorption that is under 1 per μm, but can still matter in a thick piece, begins at the least direct gap of 2.94 eV.", "The polarisations' onsets lie close together: their spread, from where one reaches 1 per μm to where all do, is 0.05 eV.", "Up to 10 eV, the mean ε₂, smoothed by 0.1 eV, has peaks of 5.2 at 5.2 eV and 7.2 at 7.9 eV.", "Sunlight (AM1.5G) offers 2.2 mA/cm² above the band gap of 2.94 eV, of which a film 500 nm thick on a mirror, with no reflection at its front, absorbs 0.8. With only the radiative loss of a perfect absorber with that gap, a film's efficiency would be 1.9%.", "The order of its spins splits polarisations that the given structure makes alike, so the spread of the onsets is unsure, and the birefringence may owe something to that order."]}, "run_times": {"this_property": ["HSE06 single point with band energies (48 atoms, 4 k-points, bands at 7 k-points, spin-polarised): 2.0 min on 32 vCPUs (AMD EPYC).", "r²SCAN+rVV10 single point with independent-particle optics (48 atoms, 36 k-points, 18-point k-mesh for the optics, 551 bands, k·p interpolation between the k-points, spin-polarised): 4.7 min on 16 vCPUs (AMD EPYC).", "r²SCAN+rVV10 single point with independent-particle optics (48 atoms, 36 k-points, 1 k-point for the optics, 203 empty bands, spin-polarised): 3.0 min on 16 vCPUs (AMD EPYC).", "Together these used 3.1 vCPU-hours."]}}